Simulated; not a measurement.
{"formula": "Ca2MgAl", "space_group": "P4/mmm", "property": "optical response and colour of a metal", "method": {"name": "r²SCAN", "program": "dft", "known_error": "In our tests on 21 metals, its reflectance near 633 nm missed the measured one by 4 percentage points in the median, but by 19 to 28 in copper, TiN and AuAl₂, and in an earlier test by 38 in VN."}, "notes": ["The spectrum is that of independent particles, without local fields or spin–orbit coupling. The free electrons' damping isn't calculated, but taken as 0.1 eV. The transitions between bands are smeared by 0.1 eV, and their lifetimes, which would smooth peaks and dips, are left out.", "A reflectance is a flat surface's at normal incidence, and the colour is that of its mirror reflection in daylight. They and ε are means over polarisations. The film is free-standing and has that mean ε, and the sunlight is AM1.5G. The sphere is far smaller than the wavelength, and a value for a range is a mean over photon energy.", "The lowest plasmon is taken as the first energy at which ε₁ rises through zero with an ε₂ under 2, or under 5 if that zero is sharp. The strongest peak of energy loss can lie far higher. Over 8 eV ε₁ often grazes zero, so the plasmon can be many eV wide, and another zero could have counted. Its energy hasn't been tested against measurement."], "structure": {"cell": {"a": 3.8, "c": 7.817}, "sites": [["Ca", "2g", 0, 0, 0.2691], ["Mg", "1c", 0.5, 0.5, 0], ["Al", "1d", 0.5, 0.5, 0.5]], "relaxed_in": "r²SCAN", "starting_structure": "a calculated one from the Alexandria database"}, "values": {"unscreened_plasma_energy_of_free_electrons_eV": 4.74, "least_unscreened_plasma_energy_over_polarisations_eV": 4.54, "polarisation_of_plasmon_and_onset": "none, as they are those of the mean ε", "lowest_plasmon_eV": 10.89, "interband_onset_eV": null, "reflectance_percent": {"450 nm": 58, "550 nm": 60, "633 nm": 62, "650 nm": 62}, "permittivity_at_633_nm": {"ε1": -8.1, "ε2": 13}, "interband_ε2": {"0.5 eV": 95, "0.75 eV": 47, "1 eV": 19, "1.25 eV": 12, "1.5 eV": 12, "2 eV": 13, "3 eV": 7.0, "5 eV": 2.8}, "plasmonic_quality_−ε1/ε2_at_633_nm": 0.6, "colour_CIELAB": {"L*": 82, "a*": 2, "b*": 3, "C*": 3}, "sunlight_absorbed_by_an_opaque_piece_percent": 33, "daylight_through_a_10_nm_film_percent": 36, "width_of_hyperbolic_range_eV": 0.0, "absorption_of_a_small_sphere_in_water_um2_per_um3": {"400 to 700 nm": 27, "700 to 1350 nm": 6.9}, "mean_interband_ε2_from_800_to_2500_nm": 33}, "ground_state": {"method": "r²SCAN", "program": "dft", "energy_above_hull_meV_per_atom": 51, "magnetic_order": "none"}, "notes_on_the_results": {"notes": ["The free electrons' plasma energy is 4.74 eV (4.8 across c and 4.5 along c). With the transitions between bands, the lowest plasmon lies at 10.89 eV, where the mean ε₁ rises through zero and ε₂, with the free electrons' part, is 0.15.", "Up to 8 eV, the mean ε₂ of the transitions between bands has local peaks of 96 at 0.5 eV and 14 at 1.7 eV. It is already over 1 at 0.3 eV, the lowest energy that is looked at, so no onset is given. A clear window, in which it stays under 1 just above the plasmon, is looked for only where the plasmon lies under 5 eV.", "At 633 nm, depending on the polarisation, it reflects 64% across c and 59% along c, a contrast of 4 points by the unrounded values.", "The absorption of a small sphere of it in water has no strong, clear peak between 0.5 and 5 eV, but rises to 171 μm² per μm³ by 5 eV. The sphere's plasmon needs ε₁ near −3.5 and a small ε₂.", "The remaining notes are on the crystal's structure and ground state.", "Another structure of this formula, one built by analogy with a form of Ca₂MgIn, in space group Fm-3m, lies 15 meV per atom below the crystal."]}, "run_times": {"this_property": ["r²SCAN single point with independent-particle optics (4 atoms, 512 k-points, 60 bands, k·p interpolation between the k-points): 33 s on 4 vCPUs (AMD EPYC)."]}}